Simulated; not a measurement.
{"fragment": "Al(N(CH3)2)2Cl", "formula": "AlC4H12N2Cl", "face": "γ-TiAl(110)", "about": "Part of a network of reactions for the thermal atomic layer deposition of TiAl on itself. The slab was cut from the crystal at rev-vdW-DF2's lattice (a = 2.808, c = 4.064 Å), and is 8.4 Å thick, with its lowest 57% of atoms held and Al outermost. Its indices are those of the usual four-atom cell, whose a is √2 times that one. In rev-vdW-DF2 it had the lowest surface energy, by only 1 to 3%, of 8 endings of 5 low-index faces that aren't polar, each in its smallest cell, at chemical potentials midway between those of the film's equilibria with its two neighbouring solids. In rev-vdW-DF2's tests of this slab with Cl, CO and an adatom, a finer k-mesh than the energies' moved an energy of adsorption by up to 0.02 eV (1.3%), a wider cell (where the site was the same) by 0.02 eV (1.4%), and more held layers by 0.09 eV (6.0%), where the percentages are of those energies' mean size. The film is taken to be this form of the crystal, though it may grow in another, or be amorphous. The clean slab has no moment in rev-vdW-DF2, but r²SCAN+rVV10 has a magnetic state that is 5 meV an atom lower, which isn't used.", "method": "Plane-wave PAW DFT. rev-vdW-DF2 made the structures and vibrations, from starts that learned potentials proposed, and r²SCAN+rVV10, optB88-vdW and RPBE are single points on those structures. optB88-vdW is close kin to rev-vdW-DF2, so their agreement shows little, and RPBE has no dispersion, so it binds large fragments too weakly. A star marks what is adsorbed. Each fragment is alone in its cell on a clean face, where a film that grows is crowded and rough. Energies are electronic, with no zero-point energy unless they say so. The slab is Al48Ti36, with its lowest 48 atoms held, in a cell of 1.37 nm² by 25 Å, with a dipole correction. Its k-mesh is 2×2 shifted for structures and 3×3 for energies, which are extrapolated from a Gaussian smearing of 0.2 eV. Each energy had a search for lower electronic states. rev-vdW-DF2's also tested for a magnet, and the other methods have spin only where it found one. Free molecules and solids were relaxed in rev-vdW-DF2 too, in cells and meshes of their own, and each method has one cutoff for them and the slab. Atoms count as bonded within 1.22 times the sum of their covalent radii plus 0.1 Å, and hollows of different stacking aren't told apart. Wavenumbers are with the slab held still, so by the reduced mass the stretch of a bond to one of its atoms is too low, by up to about half where that atom is much the lighter.", "search": "The learned potential PET-MAD relaxed 112 starts, which were made by docking it at random sites. It then tried 96 changes to the lowest. Another learned potential relaxed 144 more starts. DFT relaxed 3 of the proposed structures.", "known_errors": ["Against 9 binding energies of H, O and small molecules on Ru, Rh and Ir, derived from measurements, the mean absolute error was 0.33 eV (29% of the mean size) in rev-vdW-DF2, 0.49 (43%) in r²SCAN+rVV10, 0.33 (29%) in optB88-vdW and 0.29 (25%) in RPBE. In rev-vdW-DF2, all of them were too strong. RPBE's error is mostly that of NH₃ and two alkanes, which it binds too weakly or not at all. In rev-vdW-DF2, 7 differences between them of over 0.2 eV (0.61 on average) were 25% off, and 100% had the right sign. So rev-vdW-DF2 missed our pass mark (0.2 eV and 25%, with differences under 50% off and 85% right in sign). Trends between faces are barely tested. No measured case had a halogen, a precursor or a large ligand, or was on Mo or a compound.", "In all 26 whole reactions that were checked against tabulated enthalpies (of metal halides, carbonyls and RuO₄), all four methods put the way from the gaseous precursor to the film too far uphill, by a mean 1.6 to 1.9 eV a molecule (47% to 57% of the mean size). Their spread doesn't show this error, and how it's shared among the steps is unknown.", "A random 75 early fragments were searched again, about three times as hard and from another seed. In rev-vdW-DF2 that found a state over 0.1 eV lower (3% of a mean formation energy) in 6 of them, by at most 0.8 eV. The larger ones among them had had about 50 to 65 starts on PET-MAD, where later ones have 112."], "first_starts_that_became_something_else_on_PET-MAD": {"Al(N(CH3)2)Cl* + N(CH3)2*": 1}, "adsorption_energy_eV": {"reaction": "Al(N(CH3)2)2Cl(g) → Al(N(CH3)2)2Cl*", "rev-vdW-DF2": -2.84, "r²SCAN+rVV10": -3.04, "optB88-vdW": -2.88, "RPBE": -1.4, "range": "1.64 eV, 65% of their mean size (0.20 eV without RPBE)", "signs": "agree"}, "formation_energy_eV": {"reaction": "Al(solid) + 4 CH4(g) + 2 NH3(g) + HCl(g) → Al(N(CH3)2)2Cl* + 5.5 H2(g)", "rev-vdW-DF2": -0.66, "r²SCAN+rVV10": -0.4, "optB88-vdW": -1.01, "RPBE": 1.79, "range": "2.80 eV, 290% of their mean size (0.61 eV without RPBE)", "signs": "differ, but only by RPBE's"}, "desorption": {"about": "Whole, by detailed balance with an ideal gas, assuming that every collision sticks with no barrier, on 15 sites a nm². It may react sooner. The adsorbate's atoms vibrate harmonically on a rigid slab, with imaginary modes and those under 50 cm⁻¹ raised to that, which understates the entropy of what is loosely bound.", "°C": [200, 300, 400], "rev-vdW-DF2_zero_point_change_on_adsorbing_eV": 0.05, "free_energy_of_adsorption_at_10_Pa_eV": {"rev-vdW-DF2": [-1.25, -0.93, -0.62], "r²SCAN+rVV10": [-1.45, -1.14, -0.82], "optB88-vdW": [-1.29, -0.97, -0.66], "RPBE": [0.18, 0.5, 0.82]}, "log10_rate_constant_per_s": {"rev-vdW-DF2": [-9.5, -4.4, -0.9], "r²SCAN+rVV10": [-11.7, -6.2, -2.4], "optB88-vdW": [-9.9, -4.8, -1.2], "RPBE": [5.8, 8.2, 9.9], "range": [17.5, 14.4, 12.3], "range_without_RPBE": [2.2, 1.8, 1.5]}}, "in_rev-vdW-DF2": {"bonded": "Al to 4 Al and 1 Ti; N to 1 Al (×2)", "bonds_to_the_slab_Å": {"Al1–Al(s)": [2.78, 2.78, 3.14, 3.15], "Al1–Ti(s)": [2.87], "N6–Al(s)": [2.01], "N15–Al(s)": [2.01]}, "own_bonds_Å": {"Al1–N6": 2.01, "C2–N6": 1.48, "N6–C7": 1.48, "Al1–N15": 2.01, "C11–N15": 1.48, "N15–C16": 1.48, "Al1–Cl20": 2.2}, "bader_charge_e": -1.07, "bader_charges_e": {"Al1": 1.58, "C2": 0.3, "N6": -1.5, "C7": 0.3, "C11": 0.3, "N15": -1.5, "C16": 0.3, "Cl20": -0.83}, "work_function_eV": {"clean": 4.29, "with_it": 4.0}, "d_band_centre_of_the_bonded_atoms_when_clean_eV": 1.13, "largest_move_of_a_slab_atom_Å": 0.22, "wavenumbers_cm-1": "56 66 74 86 140 152 183 183 190 199 216 237 255 259 274 289 323 360 369 422 432 468 494 497 878 884 1014 1018 1072 1076 1085 1089 1135 1137 1196 1199 1378 1384 1407 1411 1413 1415 1427 1429 1433 1445 1457 1461 2893 2898 2900 2901 2945 2950 2967 2968 2987 2988 2996 3010", "poses_and_their_eV_above_it_on_the_structures_mesh": [["Al to 4 Al and 1 Ti; N to 1 Al (×2)", 0.0], ["Al to 3 Al and 1 Ti; N to 1 Al (×2); Cl to 1 Al", 0.16], ["Al to 2 Al and 1 Ti; N to 1 Al (×2)", 0.29]], "structure_Å": "Al1 0.00 0.00 1.64; C2 -2.68 -0.11 2.88; H3 -2.36 0.07 3.92; H4 -3.66 -0.60 2.88; H5 -2.79 0.87 2.39; N6 -1.69 -0.96 2.17; C7 -1.62 -2.24 2.90; H8 -2.63 -2.69 2.97; H9 -0.98 -2.95 2.37; H10 -1.23 -2.10 3.92; C11 2.68 -0.08 2.88; H12 3.67 -0.57 2.87; H13 2.36 0.10 3.92; H14 2.78 0.89 2.38; N15 1.70 -0.94 2.17; C16 1.64 -2.22 2.91; H17 1.01 -2.95 2.39; H18 2.66 -2.66 2.99; H19 1.25 -2.08 3.93; Cl20 -0.01 1.73 3.00; Ti(s) 0.00 0.27 -1.21; Al(s) 2.02 1.72 -0.05; Al(s) -2.02 1.72 -0.04; Al(s) 2.10 -1.14 0.21; Al(s) -2.09 -1.14 0.21"}, "run_times": ["a search for a fragment's poses with the learned potential PET-MAD (104 atoms): 842 s on 16 vCPUs (Intel Xeon).", "relaxations with a learned potential, and not DFT (104 atoms): 25 s on one shared H100.", "rev-vdW-DF2 relaxation of a slab, 4 runs (84 to 104 atoms): 24 to 236 s each on 16 vCPUs (AMD EPYC, Intel Xeon).", "rev-vdW-DF2 single point on a slab, with a search for lower electronic states, 3 runs (84 to 104 atoms): 22 to 1,925 s each on 16 vCPUs (AMD EPYC, Intel Xeon).", "r²SCAN+rVV10 single point on a slab, with a search for lower electronic states, 2 runs (84 to 104 atoms): 85 to 242 s each on 16 vCPUs (AMD EPYC, Intel Xeon).", "optB88-vdW single point on a slab, with a search for lower electronic states, 2 runs (84 to 104 atoms): 35 to 148 s each on 16 vCPUs (AMD EPYC, Intel Xeon).", "RPBE single point on a slab, with a search for lower electronic states, 2 runs (84 to 104 atoms): 26 to 110 s each on 16 vCPUs (AMD EPYC, Intel Xeon).", "rev-vdW-DF2 force constants of an adsorbate by finite differences in the DFT code, 4 runs (104 atoms): 522 to 1,908 s each on 16 vCPUs (AMD EPYC, Intel Xeon)."]}